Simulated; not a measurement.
{"formula": "Rb3ScTh2Te6", "space_group": "C2/m", "property": "plasma frequency and Fermi velocity", "method": {"name": "r²SCAN+rVV10", "program": "The DFT code and BoltzTraP2 26.3.1", "known_error": "In our tests on 28 metals, its plasma frequencies missed the measured ones by 13% in the median and were mostly too high, most of all in the magnets Fe and FeSn, at 1.7 and 2.6 times the measured."}, "notes": ["BoltzTraP2 interpolated the bands from 380 irreducible k-points. The sums over the Fermi surface are at 300 K, without spin–orbit coupling. The plasma frequency is Drude's, unscreened. All electrons are taken to have one mean free path λ, which isn't calculated. Correlations that make electrons heavier are left out."], "structure": {"cell": {"a": 7.681, "b": 13.307, "c": 8.938, "beta": 106.7}, "sites": [["Rb", "2a", 0, 0, 0], ["Rb", "4g", 0, 0.3275, 0], ["Sc", "2d", 0, 0.5, 0.5], ["Th", "4h", 0, 0.1657, 0.5], ["Te", "4i", 0.2521, 0, 0.7084], ["Te", "8j", 0.2271, 0.3409, 0.7054]], "relaxed_in": "r²SCAN+rVV10", "starting_structure": "a calculated one from the Alexandria database"}, "values": {"plasma_frequency_eV": 2.2, "rms_fermi_velocity_1e5_m_per_s": 3.41, "resistivity_times_mean_free_path_1e-16_ohm_m2": 35.7, "lowest_plasma_frequency_eV": 1.08, "highest_plasma_frequency_eV": 2.59, "resistivity_times_mean_free_path_along_best_axis_1e-16_ohm_m2": 25.8, "resistivity_times_mean_free_path_along_worst_axis_1e-16_ohm_m2": 135}, "ground_state": {"method": "r²SCAN+rVV10", "program": "dft", "energy_above_hull_meV_per_atom": 32, "magnetic_order": "none"}, "notes_on_the_results": {"notes": ["The plasma frequency is 2.59 eV along b, 2.56 along a and 1.08 normal to the ab plane, with a root mean square of 2.20. On their own k-mesh, these sums have 0.58 states per eV and atom at the Fermi level.", "The resistivity times λ is 25.8 × 10⁻¹⁶ Ω m² along b, 26.4 along a and 135 normal to the ab plane, with a harmonic mean of 35.7."]}, "run_times": {"this_property": ["r²SCAN+rVV10 single point with band energies, 5 runs (12 atoms, 100 k-points): from 22 s (bands at 55 k-points) to 52 s (bands at 320 k-points) on 16 vCPUs (Intel Xeon), summing to 3.0 min.", "BoltzTraP2, band interpolation and Boltzmann transport, 3 runs (12 atoms, 5 bands): from 2 s (55 irreducible k-points) to 2 s (380 irreducible k-points) on 4 vCPUs (Intel Xeon), summing to 6 s.", "Together these used 48 vCPU-minutes."]}}